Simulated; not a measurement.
{"formula": "Ag6AuSb", "space_group": "P4/mmm", "property": "Bader charges", "method": {"name": "r²SCAN, with Bader's analysis of the density", "program": "our DFT code", "known_error": "In our tests on over 100 crystals, our DFT code's and VASP's mean charges of an element differed by 0.01 e in the median, and by about 0.3 e at most, in perchlorates, where our DFT code's match a calculation with all the electrons."}, "notes": ["A Bader charge is not an oxidation state: in a salt it's usually smaller, and in an alloy it also counts how the atoms share the space.", "Our own script averages the atoms' charges, and gives any maximum of the density on a bond between two like atoms of a non-metal or metalloid to those atoms.", "Electrons between the atoms, as in an electride, count as an atom's unless the density has a maximum there.", "The values leave out spin–orbit coupling."], "values": {"mean_charges_e": {"Ag": 0.06, "Au": -0.37, "Sb": 0.03}, "mean_basin_volumes_Å3": {"Ag": 17.3, "Au": 20.4, "Sb": 22.3}}, "structure": {"cell": {"a": 5.863, "c": 4.263}, "sites": [["Ag", "2e", 0, 0.5, 0.5], ["Ag", "4j", 0.2433, 0.2433, 0], ["Au", "1b", 0, 0, 0.5], ["Sb", "1d", 0.5, 0.5, 0.5]], "relaxed_in": "r²SCAN", "starting_structure": "a calculated one from the Alexandria database"}, "ground_state": {"method": "r²SCAN", "program": "our DFT code", "energy_above_hull_meV_per_atom": 45, "magnetic_order": "none"}, "run_times": {"this_property": ["Our DFT code, r²SCAN single point with Bader charges (8 atoms, 588 k-points): 24 s on 4 vCPUs (AMD EPYC)."]}}